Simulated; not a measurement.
{"formula": "ScFe3B4", "space_group": "Cmcm", "property": "altermagnetism and spin splitting", "method": {"name": "r²SCAN", "program": "The DFT code and BoltzTraP2 26.3.1", "known_error": "Its classing of a given order agreed with a second analysis for all 137 antiferromagnets in our tests, and r²SCAN overstated the largest splitting by 40% in the one metal that we set against photoemission (Yang et al., arXiv:2405.12575)."}, "notes": ["The remaining notes are on the crystal's structure and ground state.", "r²SCAN puts the magnetic metals Cr, Fe and Co too low in energy beside many of their compounds, so one that has been made can seem unstable, most of all where that element is among its competing phases.", "r²SCAN can give a metal moments that are too large, or that the real one lacks, and can choose the wrong order."], "caution": "Some of these results are doubtful; see the notes after them.", "structure": {"cell": {"a": 2.945, "b": 10.803, "c": 9.001}, "sites": [["Sc", "4a", 0, 0, 0], ["Fe", "4c", 0, 0.5022, 0.25], ["Fe", "8f", 0, 0.2869, 0.6077], ["B", "4c", 0, 0.1376, 0.25], ["B", "4c", 0, 0.8657, 0.25], ["B", "8f", 0, 0.3443, 0.118]], "relaxed_in": "r²SCAN", "starting_structure": "a guess, made by putting other elements into another crystal's structure, and relaxing or resizing it with learned potentials"}, "values": {"is_altermagnet": true, "largest_spin_moment_within_a_sphere_μB": 1.34, "wave_type": "d", "mean_splitting_in_the_top_1_eV_of_filled_states_eV": 0.035, "mean_splitting_in_the_bottom_1_eV_of_empty_states_eV": 0.037, "largest_splitting_in_those_filled_states_eV": 0.264, "largest_spin_polarisation_of_a_current_percent": 13, "is_clearly_below_other_sorts_of_order": false, "best_other_order_less_best_altermagnet_meV_per_magnetic_atom": 0.0}, "ground_state": {"method": "r²SCAN", "program": "dft", "energy_above_hull_meV_per_atom": 205, "magnetic_order": "antiferromagnetic"}, "notes_on_the_results": {"notes": ["Those differ slightly, which adds to the error of any difference between the runs, and can by itself fail a check.", "In the calculated order, spins are opposed in 1/3 of the Fe2–Fe2 pairs at 2.56 Å and in half of the Fe1–Fe2 pairs at 2.61 Å. An element's sites are numbered as they come in the structure. The real crystal's pattern can be another.", "It is an altermagnet, of d-wave type. No translation or inversion takes one spin's atoms to the other's, but a twofold screw rotation does. So the two spins' bands are split, with a sign that changes across two surfaces through Γ. Of the orders that were searched, the best that isn't an altermagnet lies within 4 meV per Fe of it, which is too close to rank. An order that alternates from cell to cell is no altermagnet. For each of the 5 distinct ways to double the cell, the one that is most like this order was also run, with no atom moved from this order's own relaxed structure. The lowest of those, which alternates across the (001) planes, lies within 4 meV per Fe of it, which is too close to rank. The energy that is given for the best other order counts the lowest of the doubled cells too.", "The splittings leave out spin–orbit coupling, and are between each band and the same band of the other spin at its k-point. A mean splitting is over a mesh of 1,009 k-points that is skewed to keep off the planes where symmetry allows no splitting. The largest splitting found in the top 1 eV of the filled states is 0.26 eV, between −0.78 and −0.52 eV from the Fermi level, at a point near k = (0, 0.77, 0.37). Bands are paired in order of energy, which understates a splitting where they cross. By BoltzTraP2, at 300 K and with one relaxation time for both spins, a current is polarised by up to 13%, one way roughly along [0 3 2] and the other way roughly along [0 3 −2]. Here k is in the reciprocal axes of the conventional cell."]}, "run_times": {"this_property": ["r²SCAN single point with band energies (16 atoms, 648 k-points, bands at 504 k-points, spin-polarised): 2.1 min on 16 vCPUs (Intel Xeon).", "BoltzTraP2, band interpolation and Boltzmann transport for one spin (16 atoms, 5 bands, 389 irreducible k-points): 4 s on 16 vCPUs (AMD EPYC).", "r²SCAN single point, 6 runs (spin-polarised): from 42 s (16 atoms, 320 k-points) to 3.4 min (32 atoms, 160 k-points) on 16 vCPUs, summing to 10 min.", "r²SCAN single point, with its SCF unconverged, 2 runs (32 atoms, 160 k-points, spin-polarised): 14 to 17 min each on 16 vCPUs.", "r²SCAN single point, 2 runs (32 atoms, 160 k-points, spin-polarised): 11 to 16 min each on 32 vCPUs (Intel Xeon).", "Together these used 26 vCPU-hours."]}}